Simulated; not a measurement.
{"series": "F atoms in place of O in amorphous In–Ga–Zn oxides in which Zn is 1/6 of the cations", "what_changes": "how much of the rest is Ga, in place of In, and the rate of cooling where the members' names differ in it", "about": "These values are gathered from the members' own records, and the series may have further members that aren't given here. A pair of members is compared in the methods that have both. The methods disagree on it if two put it in opposite orders, each by more than any stated margin, and it's otherwise too close to tell if one is within that margin. Signs are counted likewise. A percentage is null where the mean size is within the margin. Agreement between methods doesn't show that they're right.", "quantities": [{"quantity": "the mean over sites of the barrier of the lowest hop found at charge +1 (F moves to another place), in eV", "methods_and_checks": ["Plane-wave PAW DFT in our DFT code, in periodic amorphous cells of about 72 metal atoms that a learned potential quenched and r²SCAN relaxed. r²SCAN found the structures, and the hybrids are single points there. DD-PBE0 has 1/ε∞ of exact exchange, and HISS is a double range-separated hybrid. Each site is an O that was chosen at random, apart from its cell's others. \"HSE06, relaxed\" is no single point, but has each structure converged again in HSE06. At each charge DFT relaxed starting structures about the site. Where a first round of those gave a form of the wanted sort, with an even number of electrons, a learned potential proposed more. The lowest form of that sort was taken, which needn't be the lowest in the cell. Where hops were searched, it then settled, step by step, into any lower minimum that it reaches with its charge kept, either over less than 0.2 eV or, if that minimum is no hop away, by a way no higher than its lowest hop. The film wasn't annealed about it. At +1 it's the ion F⁻ at the chosen O's site, or within 2.5 Å of it. At −1, r²SCAN searched for a form that traps two further electrons on metals, of which one lies within 4.2 Å of that site or of the ion. Where there is none, or the level (+1/−1) lies over the conduction edge, it's a shallow donor as far as this search shows, and any such trap is at most metastable. Its starts had the ion at or beside its site, so that form and level are for an ion that has had no time to diffuse away. Parting into a neutral vacancy and a distant ion is often lower, and is estimated apart, where both were calculated. That adds the vacancy's formation energy to that of the added ion that is its cell's lowest in r²SCAN, with no interaction or barrier. Charge 0 wasn't searched, since all three traps of one electron that we tested gave it to the band in a larger cell. A hop moves the defect by over 1.5 Å, or changes which anions are bonded to each other. It keeps its charge all the way, and in r²SCAN has a barrier back of at least 0.15 eV. Ways on which the charge leaves for a band weren't aimed at, and don't count. A move of under 2.5 Å counts only if the ion both loses a metal and gains one. Changing places with an O was hardly searched. A hop may only cross the void that it's in, and leaving that can take several times as much, so the lowest doesn't show how mobile it is. Its hops were aimed at places between the film's atoms. Most leave its own site vacant, though an O may move in. Those by way of a second vacancy, which may be far lower, weren't searched. A hop's barrier is r²SCAN's highest saddle over the start, with no zero-point energy or correction for images. Where it has several, those within 0.1 eV of that one were tested too, and some lower ones, as where its prefactor is large. Its rate adds the waiting time over any of them that lengthens the wait by a quarter or more in some method. An untested one may still be the slowest. A rate is along that one way, and counts no time in any minimum but the start. A hop's end may fall further. A single hop may be undone, so these aren't the activation energies of diffusion. A hop is a site's lowest of its sort in r²SCAN, even where the defect would sooner ionise. A site has no value where none of that sort was converged, and may have none where its search suggests a lower one, so those that have one needn't be typical. Nor has it one in a method in which the hop is shallow, with a filled level at its start or a counted saddle over the conduction edge or within 0.3 eV of it. Of a site's hops that end with the same sort of bonds among anions, only the lowest counts, and none does where a lower way was left unjoined. Two sites that lead to one form and hop count once. The methods share their sites, so they can agree on a difference that is only the sites' scatter. At 14 sites of seven such defects in two compositions, r²SCAN's search was repeated with about twice the starts and paths. Two, of F and Cl in an O's place, found lower starts and hadn't ended. Of the others' 14 lowest barriers, eight stayed within 0.05 eV, and six fell, by 3 to 23%, so a lower hop is often missed. Converged again in cells four times as large, in r²SCAN at the lower cutoff, 13 barriers moved by 0.06 eV (root mean square; 4% of their mean), and one of them by about 20%. Another, which moves 26 atoms, didn't converge there. At the same structures, 94 r²SCAN barriers, none of them O₂'s, differed in VASP by 0.05 eV (root mean square; 4% of their mean), and the oxide ion's by 9%. Against the RPA at the same structures, 131 barriers of F, Cl, N₂ and the oxide ion differed by 8% in r²SCAN, 4% in HSE06, 5% in DD-PBE0 and 14% in HISS (root mean squares, over their mean of 1.3 eV). These defects' prefactors weren't tested, and nor was the harmonic approximation. We know of no measured barrier or rate that is surely this defect's, so these values are unchecked."], "members": [{"member": "In:Ga:Zn = 5:0:1, cooled at 30 K/ps", "note": "Over 11 of 14 sites, with a standard error of about 0.16. Those that have it needn't be typical.", "r²SCAN": 1.54, "HSE06": 1.54, "DD-PBE0": 1.55, "HISS": 1.59, "HSE06, relaxed": 1.54}, {"member": "In:Ga:Zn = 4:1:1, cooled at 10 K/ps", "note": "Over 12 of 14 sites, with a standard error of about 0.18.", "r²SCAN": 1.58, "HSE06": 1.59, "DD-PBE0": 1.59, "HISS": 1.66, "HSE06, relaxed": 1.59}, {"member": "In:Ga:Zn = 3:2:1, cooled at 10 K/ps", "note": "Over 13 of 16 sites, with a standard error of about 0.14.", "r²SCAN": 1.47, "HSE06": 1.49, "DD-PBE0": 1.5, "HISS": 1.55, "HSE06, relaxed": 1.49}, {"member": "In:Ga:Zn = 2:3:1, cooled at 10 K/ps", "note": "Over 14 of 16 sites, with a standard error of about 0.17.", "r²SCAN": 1.52, "HSE06": 1.55, "DD-PBE0": 1.56, "HISS": 1.63, "HSE06, relaxed": 1.55}, {"member": "In:Ga:Zn = 1:4:1, cooled at 10 K/ps", "note": "Over 15 of 16 sites, with a standard error of about 0.15.", "r²SCAN": 1.59, "HSE06": 1.6, "DD-PBE0": 1.62, "HISS": 1.68, "HSE06, relaxed": 1.6}, {"member": "In:Ga:Zn = 0:5:1, cooled at 10 K/ps", "note": "Over 14 of 16 sites, with a standard error of about 0.16.", "r²SCAN": 1.26, "HSE06": 1.29, "DD-PBE0": 1.31, "HISS": 1.34, "HSE06, relaxed": 1.29}], "agreement": {"margin": 0.25, "all methods": {"on_each_member's_sign": {"agree": 6, "disagree": 0}, "on_each_pair's_order": {"agree": 2, "disagree": 0, "too_close_to_tell": 13}}, "HSE06 against r²SCAN": {"on_each_member's_sign": {"agree": 6, "disagree": 0}, "on_each_pair's_order": {"agree": 3, "disagree": 0, "too_close_to_tell": 12}, "mean_difference": 0.0167, "mean_absolute_difference_as_percent_of_the_mean_size": 1.1, "mean_absolute_difference_in_changes_between_members_as_percent_of_their_mean_size": null}, "DD-PBE0 against r²SCAN": {"on_each_member's_sign": {"agree": 6, "disagree": 0}, "on_each_pair's_order": {"agree": 2, "disagree": 0, "too_close_to_tell": 13}, "mean_difference": 0.0283, "mean_absolute_difference_as_percent_of_the_mean_size": 1.9, "mean_absolute_difference_in_changes_between_members_as_percent_of_their_mean_size": null}, "HISS against r²SCAN": {"on_each_member's_sign": {"agree": 6, "disagree": 0}, "on_each_pair's_order": {"agree": 3, "disagree": 0, "too_close_to_tell": 12}, "mean_difference": 0.0817, "mean_absolute_difference_as_percent_of_the_mean_size": 5.5, "mean_absolute_difference_in_changes_between_members_as_percent_of_their_mean_size": null}, "HSE06, relaxed against r²SCAN": {"on_each_member's_sign": {"agree": 6, "disagree": 0}, "on_each_pair's_order": {"agree": 3, "disagree": 0, "too_close_to_tell": 12}, "mean_difference": 0.0167, "mean_absolute_difference_as_percent_of_the_mean_size": 1.1, "mean_absolute_difference_in_changes_between_members_as_percent_of_their_mean_size": null}}}, {"quantity": "the mean over sites of log10 of the rate per second of the lowest hop found at charge +1 (F moves to another place), at 400 °C", "methods_and_checks": ["Plane-wave PAW DFT in our DFT code, in periodic amorphous cells of about 72 metal atoms that a learned potential quenched and r²SCAN relaxed. r²SCAN found the structures, and the hybrids are single points there. DD-PBE0 has 1/ε∞ of exact exchange, and HISS is a double range-separated hybrid. Each site is an O that was chosen at random, apart from its cell's others. \"HSE06, relaxed\" is no single point, but has each structure converged again in HSE06. At each charge DFT relaxed starting structures about the site. Where a first round of those gave a form of the wanted sort, with an even number of electrons, a learned potential proposed more. The lowest form of that sort was taken, which needn't be the lowest in the cell. Where hops were searched, it then settled, step by step, into any lower minimum that it reaches with its charge kept, either over less than 0.2 eV or, if that minimum is no hop away, by a way no higher than its lowest hop. The film wasn't annealed about it. At +1 it's the ion F⁻ at the chosen O's site, or within 2.5 Å of it. At −1, r²SCAN searched for a form that traps two further electrons on metals, of which one lies within 4.2 Å of that site or of the ion. Where there is none, or the level (+1/−1) lies over the conduction edge, it's a shallow donor as far as this search shows, and any such trap is at most metastable. Its starts had the ion at or beside its site, so that form and level are for an ion that has had no time to diffuse away. Parting into a neutral vacancy and a distant ion is often lower, and is estimated apart, where both were calculated. That adds the vacancy's formation energy to that of the added ion that is its cell's lowest in r²SCAN, with no interaction or barrier. Charge 0 wasn't searched, since all three traps of one electron that we tested gave it to the band in a larger cell. A hop moves the defect by over 1.5 Å, or changes which anions are bonded to each other. It keeps its charge all the way, and in r²SCAN has a barrier back of at least 0.15 eV. Ways on which the charge leaves for a band weren't aimed at, and don't count. A move of under 2.5 Å counts only if the ion both loses a metal and gains one. Changing places with an O was hardly searched. A hop may only cross the void that it's in, and leaving that can take several times as much, so the lowest doesn't show how mobile it is. Its hops were aimed at places between the film's atoms. Most leave its own site vacant, though an O may move in. Those by way of a second vacancy, which may be far lower, weren't searched. A hop's barrier is r²SCAN's highest saddle over the start, with no zero-point energy or correction for images. Where it has several, those within 0.1 eV of that one were tested too, and some lower ones, as where its prefactor is large. Its rate adds the waiting time over any of them that lengthens the wait by a quarter or more in some method. An untested one may still be the slowest. A rate is along that one way, and counts no time in any minimum but the start. A hop's end may fall further. A single hop may be undone, so these aren't the activation energies of diffusion. A hop is a site's lowest of its sort in r²SCAN, even where the defect would sooner ionise. A site has no value where none of that sort was converged, and may have none where its search suggests a lower one, so those that have one needn't be typical. Nor has it one in a method in which the hop is shallow, with a filled level at its start or a counted saddle over the conduction edge or within 0.3 eV of it. Of a site's hops that end with the same sort of bonds among anions, only the lowest counts, and none does where a lower way was left unjoined. Rates are from harmonic transition-state theory with quantum modes and no thermal expansion, times Skodje and Truhlar's tunnelling factor for a parabolic barrier. A prefactor is one saddle's rate divided by exp(−barrier/kT), so it includes the zero-point energy, which the barrier leaves out. Every method's rate has r²SCAN's prefactor, in which any other mode within 15 cm⁻¹ of zero counts as 15. Two sites that lead to one form and hop count once. The methods share their sites, so they can agree on a difference that is only the sites' scatter. At 14 sites of seven such defects in two compositions, r²SCAN's search was repeated with about twice the starts and paths. Two, of F and Cl in an O's place, found lower starts and hadn't ended. Of the others' 14 lowest barriers, eight stayed within 0.05 eV, and six fell, by 3 to 23%, so a lower hop is often missed. Converged again in cells four times as large, in r²SCAN at the lower cutoff, 13 barriers moved by 0.06 eV (root mean square; 4% of their mean), and one of them by about 20%. Another, which moves 26 atoms, didn't converge there. At the same structures, 94 r²SCAN barriers, none of them O₂'s, differed in VASP by 0.05 eV (root mean square; 4% of their mean), and the oxide ion's by 9%. Against the RPA at the same structures, 131 barriers of F, Cl, N₂ and the oxide ion differed by 8% in r²SCAN, 4% in HSE06, 5% in DD-PBE0 and 14% in HISS (root mean squares, over their mean of 1.3 eV). These defects' prefactors weren't tested, and nor was the harmonic approximation. We know of no measured barrier or rate that is surely this defect's, so these values are unchecked."], "members": [{"member": "In:Ga:Zn = 5:0:1, cooled at 30 K/ps", "note": "Over 11 of 14 sites, with a standard error of about 1.09. Those that have it needn't be typical.", "r²SCAN": 1.0, "HSE06": 0.9, "DD-PBE0": 0.9, "HISS": 0.6, "HSE06, relaxed": 1.0}, {"member": "In:Ga:Zn = 4:1:1, cooled at 10 K/ps", "note": "Over 12 of 14 sites, with a standard error of about 1.29.", "r²SCAN": 1.3, "HSE06": 1.2, "DD-PBE0": 1.2, "HISS": 0.7, "HSE06, relaxed": 1.2}, {"member": "In:Ga:Zn = 3:2:1, cooled at 10 K/ps", "note": "Over 13 of 16 sites, with a standard error of about 0.94.", "r²SCAN": 2.0, "HSE06": 1.8, "DD-PBE0": 1.8, "HISS": 1.3, "HSE06, relaxed": 1.8}, {"member": "In:Ga:Zn = 2:3:1, cooled at 10 K/ps", "note": "Over 14 of 16 sites, with a standard error of about 1.31.", "r²SCAN": 1.5, "HSE06": 1.2, "DD-PBE0": 1.0, "HISS": 0.4, "HSE06, relaxed": 1.2}, {"member": "In:Ga:Zn = 1:4:1, cooled at 10 K/ps", "note": "Over 15 of 16 sites, with a standard error of about 1.04.", "r²SCAN": 0.7, "HSE06": 0.6, "DD-PBE0": 0.5, "HISS": 0.1, "HSE06, relaxed": 0.7}, {"member": "In:Ga:Zn = 0:5:1, cooled at 10 K/ps", "note": "Over 14 of 16 sites, with a standard error of about 1.23.", "r²SCAN": 3.8, "HSE06": 3.6, "DD-PBE0": 3.5, "HISS": 3.2, "HSE06, relaxed": 3.6}], "agreement": {"margin": 1.85, "all methods": {"on_each_member's_sign": {"agree": 1, "disagree": 0, "too_close_to_tell": 5}, "on_each_pair's_order": {"agree": 4, "disagree": 0, "too_close_to_tell": 11}}, "HSE06 against r²SCAN": {"on_each_member's_sign": {"agree": 1, "disagree": 0, "too_close_to_tell": 5}, "on_each_pair's_order": {"agree": 4, "disagree": 0, "too_close_to_tell": 11}, "mean_difference": -0.167, "mean_absolute_difference_as_percent_of_the_mean_size": null, "mean_absolute_difference_in_changes_between_members_as_percent_of_their_mean_size": null}, "DD-PBE0 against r²SCAN": {"on_each_member's_sign": {"agree": 1, "disagree": 0, "too_close_to_tell": 5}, "on_each_pair's_order": {"agree": 4, "disagree": 0, "too_close_to_tell": 11}, "mean_difference": -0.233, "mean_absolute_difference_as_percent_of_the_mean_size": null, "mean_absolute_difference_in_changes_between_members_as_percent_of_their_mean_size": null}, "HISS against r²SCAN": {"on_each_member's_sign": {"agree": 1, "disagree": 0, "too_close_to_tell": 5}, "on_each_pair's_order": {"agree": 4, "disagree": 0, "too_close_to_tell": 11}, "mean_difference": -0.667, "mean_absolute_difference_as_percent_of_the_mean_size": null, "mean_absolute_difference_in_changes_between_members_as_percent_of_their_mean_size": null}, "HSE06, relaxed against r²SCAN": {"on_each_member's_sign": {"agree": 1, "disagree": 0, "too_close_to_tell": 5}, "on_each_pair's_order": {"agree": 4, "disagree": 0, "too_close_to_tell": 11}, "mean_difference": -0.133, "mean_absolute_difference_as_percent_of_the_mean_size": null, "mean_absolute_difference_in_changes_between_members_as_percent_of_their_mean_size": null}}}, {"quantity": "the mean over sites of the level (+1/−1) from the conduction edge, in eV", "methods_and_checks": ["Plane-wave PAW DFT in our DFT code, in periodic amorphous cells of about 72 metal atoms that a learned potential quenched and r²SCAN relaxed. r²SCAN found the structures, and the hybrids are single points there. DD-PBE0 has 1/ε∞ of exact exchange, and HISS is a double range-separated hybrid. Each site is an O that was chosen at random, apart from its cell's others. \"HSE06, relaxed\" is no single point, but has each structure converged again in HSE06. At each charge DFT relaxed starting structures about the site. Where a first round of those gave a form of the wanted sort, with an even number of electrons, a learned potential proposed more. The lowest form of that sort was taken, which needn't be the lowest in the cell. Where hops were searched, it then settled, step by step, into any lower minimum that it reaches with its charge kept, either over less than 0.2 eV or, if that minimum is no hop away, by a way no higher than its lowest hop. The film wasn't annealed about it. At +1 it's the ion F⁻ at the chosen O's site, or within 2.5 Å of it. At −1, r²SCAN searched for a form that traps two further electrons on metals, of which one lies within 4.2 Å of that site or of the ion. Where there is none, or the level (+1/−1) lies over the conduction edge, it's a shallow donor as far as this search shows, and any such trap is at most metastable. Its starts had the ion at or beside its site, so that form and level are for an ion that has had no time to diffuse away. Parting into a neutral vacancy and a distant ion is often lower, and is estimated apart, where both were calculated. That adds the vacancy's formation energy to that of the added ion that is its cell's lowest in r²SCAN, with no interaction or barrier. Charge 0 wasn't searched, since all three traps of one electron that we tested gave it to the band in a larger cell. A formation energy has the Fermi level at the same method's conduction edge, counts F from ½F₂ and O from ½O₂ at rest, and has Kumagai and Oba's correction for a charge's images. A level (q/q′) is the Fermi level at which those charges' lowest forms tie. Unless they say otherwise, levels are counted from the same method's conduction edge in the perfect cell, with its atoms at rest, so a positive one is in the band. The valence edge is that cell's highest filled level, and a level under it means that the holes would rather be in the band. Two charges' forms may lie at different places, and what is calculated from both then includes the energy of that move. A site that has no such form, as one that traps nothing, has no value. Two sites that lead to one form count once. The methods share their sites, so they can agree on a difference that is only the sites' scatter. At 30 sites of ten such defects in three compositions, r²SCAN's search was repeated with up to twice the starts and other random shakes. Of their 55 forms, 51 kept their energy within 0.05 eV. The other four differed by 0.3 to 0.5 eV (20 to 35% of r²SCAN's mean gap), two each way, so a search can miss a lower form. The two that fell were among the five traps beside F or Cl, so the level (+1/−1) may well be too high, there by 0.15 eV. In cells four times as large, relaxed again in r²SCAN at the lower cutoff and with no new search, 55 formation energies moved by 0.13 eV, and 39 levels by 0.12 (root mean squares; both about 9% of that gap). Those of charged added O, of two holes and of two trapped electrons moved by up to 0.5. At the same structures, 16 r²SCAN levels differed in VASP by 0.04 eV, and 47 formation energies by 0.08 (root mean squares; 3 and 6% of that gap). From each method's conduction edge, 27 two-electron levels of added O, and of N, F or Cl in an O's place, lay on average 0.60 eV higher in r²SCAN than in the RPA with G₀W₀'s edge, and 0.42 higher in HSE06 (20 and 14% of G₀W₀'s gap). DD-PBE0's and HISS's differed from the RPA's by 2 and 4% of it (root mean squares). No energy or level of this defect in an amorphous film was compared with a measurement, so those and their trends with composition are unchecked. In crystals, the enthalpies of making ZnF₂ and GaF₃ from their metals' oxides and F₂, with O₂ given off, were compared with measured ones, at 298 K and with r²SCAN's harmonic modes. HSE06's were 2.5% off (0.05 eV for each F; a root mean square), within our bar of 0.2 eV, r²SCAN's and DD-PBE0's 3%, and HISS's 6%. In crystalline In₂O₃ and ZnO, r²SCAN's search found no form that traps further electrons. That agrees with measured films of In₂O₃ and (Mg,Zn)O, in which F is a shallow donor, though most of their F gives no carrier. HSE06's gap of amorphous InGaZnO₄ is 21% under measured ones, and DD-PBE0's and HISS's are 8 to 9% over."], "members": [{"member": "In:Ga:Zn = 5:0:1, cooled at 30 K/ps", "note": "Over 12 of 14 sites, with a standard error of about 0.09. It leaves out the 2 at which r²SCAN found no trap. At 12 of the 12 the trap is shallow in r²SCAN, and a larger cell may not hold it. Hops were searched at 14 sites, which lets a form settle lower.", "r²SCAN": 1.36, "HSE06": 1.23, "DD-PBE0": 0.95, "HISS": 0.97}, {"member": "In:Ga:Zn = 4:1:1, cooled at 10 K/ps", "note": "Over 10 of 14 sites, with a standard error of about 0.12. It leaves out the 3 at which r²SCAN found no trap. At 10 of the 10 the trap is shallow in r²SCAN, and a larger cell may not hold it. Hops were searched at 14 sites, which lets a form settle lower.", "r²SCAN": 1.36, "HSE06": 1.23, "DD-PBE0": 0.91, "HISS": 0.98, "HSE06, relaxed": 1.17}, {"member": "In:Ga:Zn = 3:2:1, cooled at 10 K/ps", "note": "Over 16 of 16 sites, with a standard error of about 0.08. At 11 of the 16 the trap is shallow in r²SCAN, and a larger cell may not hold it. Hops were searched at 16 sites, which lets a form settle lower.", "r²SCAN": 1.03, "HSE06": 0.87, "DD-PBE0": 0.52, "HISS": 0.61}, {"member": "In:Ga:Zn = 2:3:1, cooled at 10 K/ps", "note": "Over 16 of 16 sites, with a standard error of about 0.10. At 7 of the 16 the trap is shallow in r²SCAN, and a larger cell may not hold it. Hops were searched at 15 sites, which lets a form settle lower.", "r²SCAN": 0.86, "HSE06": 0.68, "DD-PBE0": 0.28, "HISS": 0.42, "HSE06, relaxed": 0.64}, {"member": "In:Ga:Zn = 1:4:1, cooled at 10 K/ps", "note": "Over 14 of 16 sites, with a standard error of about 0.06. At 3 of the 14 the trap is shallow in r²SCAN, and a larger cell may not hold it. Hops were searched at 16 sites, which lets a form settle lower.", "r²SCAN": 0.72, "HSE06": 0.51, "DD-PBE0": 0.05, "HISS": 0.22, "HSE06, relaxed": 0.47}, {"member": "In:Ga:Zn = 0:5:1, cooled at 10 K/ps", "note": "Over 15 of 16 sites, with a standard error of about 0.07. Hops were searched at 16 sites, which lets a form settle lower.", "r²SCAN": 0.31, "HSE06": 0.06, "DD-PBE0": -0.46, "HISS": -0.26, "HSE06, relaxed": 0.04}], "agreement": {"margin": 0.16, "all methods": {"on_each_member's_sign": {"agree": 4, "disagree": 1, "too_close_to_tell": 1}, "on_each_pair's_order": {"agree": 13, "disagree": 0, "too_close_to_tell": 2}}, "HSE06 against r²SCAN": {"on_each_member's_sign": {"agree": 5, "disagree": 0, "too_close_to_tell": 1}, "on_each_pair's_order": {"agree": 13, "disagree": 0, "too_close_to_tell": 2}, "mean_difference": -0.177, "mean_absolute_difference_as_percent_of_the_mean_size": 18.8, "mean_absolute_difference_in_changes_between_members_as_percent_of_their_mean_size": 11.7}, "DD-PBE0 against r²SCAN": {"on_each_member's_sign": {"agree": 4, "disagree": 1, "too_close_to_tell": 1}, "on_each_pair's_order": {"agree": 13, "disagree": 0, "too_close_to_tell": 2}, "mean_difference": -0.565, "mean_absolute_difference_as_percent_of_the_mean_size": 60.1, "mean_absolute_difference_in_changes_between_members_as_percent_of_their_mean_size": 34.5}, "HISS against r²SCAN": {"on_each_member's_sign": {"agree": 5, "disagree": 1}, "on_each_pair's_order": {"agree": 13, "disagree": 0, "too_close_to_tell": 2}, "mean_difference": -0.45, "mean_absolute_difference_as_percent_of_the_mean_size": 47.9, "mean_absolute_difference_in_changes_between_members_as_percent_of_their_mean_size": 17.7}, "HSE06, relaxed against r²SCAN": {"on_each_member's_sign": {"agree": 3, "disagree": 0, "too_close_to_tell": 1}, "on_each_pair's_order": {"agree": 5, "disagree": 0, "too_close_to_tell": 1}, "mean_difference": -0.233, "mean_absolute_difference_as_percent_of_the_mean_size": 28.6, "mean_absolute_difference_in_changes_between_members_as_percent_of_their_mean_size": 8.2}}}, {"quantity": "the mean over sites of the formation energy at charge +1, in eV", "methods_and_checks": ["Plane-wave PAW DFT in our DFT code, in periodic amorphous cells of about 72 metal atoms that a learned potential quenched and r²SCAN relaxed. r²SCAN found the structures, and the hybrids are single points there. DD-PBE0 has 1/ε∞ of exact exchange, and HISS is a double range-separated hybrid. Each site is an O that was chosen at random, apart from its cell's others. \"HSE06, relaxed\" is no single point, but has each structure converged again in HSE06. At each charge DFT relaxed starting structures about the site. Where a first round of those gave a form of the wanted sort, with an even number of electrons, a learned potential proposed more. The lowest form of that sort was taken, which needn't be the lowest in the cell. Where hops were searched, it then settled, step by step, into any lower minimum that it reaches with its charge kept, either over less than 0.2 eV or, if that minimum is no hop away, by a way no higher than its lowest hop. The film wasn't annealed about it. At +1 it's the ion F⁻ at the chosen O's site, or within 2.5 Å of it. At −1, r²SCAN searched for a form that traps two further electrons on metals, of which one lies within 4.2 Å of that site or of the ion. Where there is none, or the level (+1/−1) lies over the conduction edge, it's a shallow donor as far as this search shows, and any such trap is at most metastable. Its starts had the ion at or beside its site, so that form and level are for an ion that has had no time to diffuse away. Parting into a neutral vacancy and a distant ion is often lower, and is estimated apart, where both were calculated. That adds the vacancy's formation energy to that of the added ion that is its cell's lowest in r²SCAN, with no interaction or barrier. Charge 0 wasn't searched, since all three traps of one electron that we tested gave it to the band in a larger cell. A formation energy has the Fermi level at the same method's conduction edge, counts F from ½F₂ and O from ½O₂ at rest, and has Kumagai and Oba's correction for a charge's images. A level (q/q′) is the Fermi level at which those charges' lowest forms tie. Unless they say otherwise, levels are counted from the same method's conduction edge in the perfect cell, with its atoms at rest, so a positive one is in the band. The valence edge is that cell's highest filled level, and a level under it means that the holes would rather be in the band. Two charges' forms may lie at different places, and what is calculated from both then includes the energy of that move. A site that has no such form, as one that traps nothing, has no value. Two sites that lead to one form count once. The methods share their sites, so they can agree on a difference that is only the sites' scatter. At 30 sites of ten such defects in three compositions, r²SCAN's search was repeated with up to twice the starts and other random shakes. Of their 55 forms, 51 kept their energy within 0.05 eV. The other four differed by 0.3 to 0.5 eV (20 to 35% of r²SCAN's mean gap), two each way, so a search can miss a lower form. The two that fell were among the five traps beside F or Cl, so the level (+1/−1) may well be too high, there by 0.15 eV. In cells four times as large, relaxed again in r²SCAN at the lower cutoff and with no new search, 55 formation energies moved by 0.13 eV, and 39 levels by 0.12 (root mean squares; both about 9% of that gap). Those of charged added O, of two holes and of two trapped electrons moved by up to 0.5. At the same structures, 16 r²SCAN levels differed in VASP by 0.04 eV, and 47 formation energies by 0.08 (root mean squares; 3 and 6% of that gap). From each method's conduction edge, 27 two-electron levels of added O, and of N, F or Cl in an O's place, lay on average 0.60 eV higher in r²SCAN than in the RPA with G₀W₀'s edge, and 0.42 higher in HSE06 (20 and 14% of G₀W₀'s gap). DD-PBE0's and HISS's differed from the RPA's by 2 and 4% of it (root mean squares). No energy or level of this defect in an amorphous film was compared with a measurement, so those and their trends with composition are unchecked. In crystals, the enthalpies of making ZnF₂ and GaF₃ from their metals' oxides and F₂, with O₂ given off, were compared with measured ones, at 298 K and with r²SCAN's harmonic modes. HSE06's were 2.5% off (0.05 eV for each F; a root mean square), within our bar of 0.2 eV, r²SCAN's and DD-PBE0's 3%, and HISS's 6%. In crystalline In₂O₃ and ZnO, r²SCAN's search found no form that traps further electrons. That agrees with measured films of In₂O₃ and (Mg,Zn)O, in which F is a shallow donor, though most of their F gives no carrier. HSE06's gap of amorphous InGaZnO₄ is 21% under measured ones, and DD-PBE0's and HISS's are 8 to 9% over."], "members": [{"member": "In:Ga:Zn = 5:0:1, cooled at 30 K/ps", "note": "Over 14 of 14 sites, with a standard error of about 0.06. At 2 of the 14 sites r²SCAN found no trap for further electrons at the defect. Hops were searched at 14 sites, which lets a form settle lower.", "r²SCAN": -1.9, "HSE06": -1.74, "DD-PBE0": -1.46, "HISS": -1.39, "HSE06, relaxed": -1.69}, {"member": "In:Ga:Zn = 4:1:1, cooled at 10 K/ps", "note": "Over 14 of 14 sites, with a standard error of about 0.07. At 3 of the 14 sites r²SCAN found no trap for further electrons at the defect. Hops were searched at 14 sites, which lets a form settle lower.", "r²SCAN": -1.54, "HSE06": -1.34, "DD-PBE0": -1.02, "HISS": -0.99, "HSE06, relaxed": -1.29}, {"member": "In:Ga:Zn = 3:2:1, cooled at 10 K/ps", "note": "Over 15 of 16 sites, with a standard error of about 0.07. Hops were searched at 16 sites, which lets a form settle lower.", "r²SCAN": -1.17, "HSE06": -1.0, "DD-PBE0": -0.65, "HISS": -0.68, "HSE06, relaxed": -0.95}, {"member": "In:Ga:Zn = 2:3:1, cooled at 10 K/ps", "note": "Over 16 of 16 sites, with a standard error of about 0.10. Hops were searched at 15 sites, which lets a form settle lower.", "r²SCAN": -0.94, "HSE06": -0.73, "DD-PBE0": -0.31, "HISS": -0.36, "HSE06, relaxed": -0.67}, {"member": "In:Ga:Zn = 1:4:1, cooled at 10 K/ps", "note": "Over 15 of 16 sites, with a standard error of about 0.11. Hops were searched at 16 sites, which lets a form settle lower.", "r²SCAN": -0.73, "HSE06": -0.49, "DD-PBE0": -0.02, "HISS": -0.1, "HSE06, relaxed": -0.45}, {"member": "In:Ga:Zn = 0:5:1, cooled at 10 K/ps", "note": "Over 16 of 16 sites, with a standard error of about 0.10. Hops were searched at 16 sites, which lets a form settle lower.", "r²SCAN": -0.17, "HSE06": 0.12, "DD-PBE0": 0.65, "HISS": 0.53, "HSE06, relaxed": 0.14}], "agreement": {"margin": 0.16, "all methods": {"on_each_member's_sign": {"agree": 4, "disagree": 1, "too_close_to_tell": 1}, "on_each_pair's_order": {"agree": 15, "disagree": 0}}, "HSE06 against r²SCAN": {"on_each_member's_sign": {"agree": 5, "disagree": 0, "too_close_to_tell": 1}, "on_each_pair's_order": {"agree": 15, "disagree": 0}, "mean_difference": 0.212, "mean_absolute_difference_as_percent_of_the_mean_size": 19.7, "mean_absolute_difference_in_changes_between_members_as_percent_of_their_mean_size": 7.7}, "DD-PBE0 against r²SCAN": {"on_each_member's_sign": {"agree": 4, "disagree": 1, "too_close_to_tell": 1}, "on_each_pair's_order": {"agree": 15, "disagree": 0}, "mean_difference": 0.607, "mean_absolute_difference_as_percent_of_the_mean_size": 56.4, "mean_absolute_difference_in_changes_between_members_as_percent_of_their_mean_size": 22.8}, "HISS against r²SCAN": {"on_each_member's_sign": {"agree": 4, "disagree": 1, "too_close_to_tell": 1}, "on_each_pair's_order": {"agree": 15, "disagree": 0}, "mean_difference": 0.577, "mean_absolute_difference_as_percent_of_the_mean_size": 53.6, "mean_absolute_difference_in_changes_between_members_as_percent_of_their_mean_size": 12.7}, "HSE06, relaxed against r²SCAN": {"on_each_member's_sign": {"agree": 5, "disagree": 0, "too_close_to_tell": 1}, "on_each_pair's_order": {"agree": 15, "disagree": 0}, "mean_difference": 0.257, "mean_absolute_difference_as_percent_of_the_mean_size": 23.9, "mean_absolute_difference_in_changes_between_members_as_percent_of_their_mean_size": 6.2}}}, {"quantity": "the mean over sites of the formation energy at charge −1, in eV", "methods_and_checks": ["Plane-wave PAW DFT in our DFT code, in periodic amorphous cells of about 72 metal atoms that a learned potential quenched and r²SCAN relaxed. r²SCAN found the structures, and the hybrids are single points there. DD-PBE0 has 1/ε∞ of exact exchange, and HISS is a double range-separated hybrid. Each site is an O that was chosen at random, apart from its cell's others. \"HSE06, relaxed\" is no single point, but has each structure converged again in HSE06. At each charge DFT relaxed starting structures about the site. Where a first round of those gave a form of the wanted sort, with an even number of electrons, a learned potential proposed more. The lowest form of that sort was taken, which needn't be the lowest in the cell. Where hops were searched, it then settled, step by step, into any lower minimum that it reaches with its charge kept, either over less than 0.2 eV or, if that minimum is no hop away, by a way no higher than its lowest hop. The film wasn't annealed about it. At +1 it's the ion F⁻ at the chosen O's site, or within 2.5 Å of it. At −1, r²SCAN searched for a form that traps two further electrons on metals, of which one lies within 4.2 Å of that site or of the ion. Where there is none, or the level (+1/−1) lies over the conduction edge, it's a shallow donor as far as this search shows, and any such trap is at most metastable. Its starts had the ion at or beside its site, so that form and level are for an ion that has had no time to diffuse away. Parting into a neutral vacancy and a distant ion is often lower, and is estimated apart, where both were calculated. That adds the vacancy's formation energy to that of the added ion that is its cell's lowest in r²SCAN, with no interaction or barrier. Charge 0 wasn't searched, since all three traps of one electron that we tested gave it to the band in a larger cell. A formation energy has the Fermi level at the same method's conduction edge, counts F from ½F₂ and O from ½O₂ at rest, and has Kumagai and Oba's correction for a charge's images. A level (q/q′) is the Fermi level at which those charges' lowest forms tie. Unless they say otherwise, levels are counted from the same method's conduction edge in the perfect cell, with its atoms at rest, so a positive one is in the band. The valence edge is that cell's highest filled level, and a level under it means that the holes would rather be in the band. Two charges' forms may lie at different places, and what is calculated from both then includes the energy of that move. A site that has no such form, as one that traps nothing, has no value. Two sites that lead to one form count once. The methods share their sites, so they can agree on a difference that is only the sites' scatter. At 30 sites of ten such defects in three compositions, r²SCAN's search was repeated with up to twice the starts and other random shakes. Of their 55 forms, 51 kept their energy within 0.05 eV. The other four differed by 0.3 to 0.5 eV (20 to 35% of r²SCAN's mean gap), two each way, so a search can miss a lower form. The two that fell were among the five traps beside F or Cl, so the level (+1/−1) may well be too high, there by 0.15 eV. In cells four times as large, relaxed again in r²SCAN at the lower cutoff and with no new search, 55 formation energies moved by 0.13 eV, and 39 levels by 0.12 (root mean squares; both about 9% of that gap). Those of charged added O, of two holes and of two trapped electrons moved by up to 0.5. At the same structures, 16 r²SCAN levels differed in VASP by 0.04 eV, and 47 formation energies by 0.08 (root mean squares; 3 and 6% of that gap). From each method's conduction edge, 27 two-electron levels of added O, and of N, F or Cl in an O's place, lay on average 0.60 eV higher in r²SCAN than in the RPA with G₀W₀'s edge, and 0.42 higher in HSE06 (20 and 14% of G₀W₀'s gap). DD-PBE0's and HISS's differed from the RPA's by 2 and 4% of it (root mean squares). No energy or level of this defect in an amorphous film was compared with a measurement, so those and their trends with composition are unchecked. In crystals, the enthalpies of making ZnF₂ and GaF₃ from their metals' oxides and F₂, with O₂ given off, were compared with measured ones, at 298 K and with r²SCAN's harmonic modes. HSE06's were 2.5% off (0.05 eV for each F; a root mean square), within our bar of 0.2 eV, r²SCAN's and DD-PBE0's 3%, and HISS's 6%. In crystalline In₂O₃ and ZnO, r²SCAN's search found no form that traps further electrons. That agrees with measured films of In₂O₃ and (Mg,Zn)O, in which F is a shallow donor, though most of their F gives no carrier. HSE06's gap of amorphous InGaZnO₄ is 21% under measured ones, and DD-PBE0's and HISS's are 8 to 9% over."], "members": [{"member": "In:Ga:Zn = 5:0:1, cooled at 30 K/ps", "note": "Over 12 of 14 sites, with a standard error of about 0.18. At 2 of the 14 sites r²SCAN found no trap for further electrons at the defect. At 12 of the 12 the trap is shallow in r²SCAN, and a larger cell may not hold it. Hops were searched at 14 sites, which lets a form settle lower.", "r²SCAN": 0.82, "HSE06": 0.73, "DD-PBE0": 0.45, "HISS": 0.57}, {"member": "In:Ga:Zn = 4:1:1, cooled at 10 K/ps", "note": "Over 10 of 14 sites, with a standard error of about 0.24. Those that have it needn't be typical. At 3 of the 14 sites r²SCAN found no trap for further electrons at the defect. At 10 of the 10 the trap is shallow in r²SCAN, and a larger cell may not hold it. Hops were searched at 14 sites, which lets a form settle lower.", "r²SCAN": 1.26, "HSE06": 1.18, "DD-PBE0": 0.87, "HISS": 1.02, "HSE06, relaxed": 1.11}, {"member": "In:Ga:Zn = 3:2:1, cooled at 10 K/ps", "note": "Over 13 of 16 sites, with a standard error of about 0.16. At 8 of the 13 the trap is shallow in r²SCAN, and a larger cell may not hold it. Hops were searched at 16 sites, which lets a form settle lower.", "r²SCAN": 0.76, "HSE06": 0.6, "DD-PBE0": 0.25, "HISS": 0.38, "HSE06, relaxed": 0.56}, {"member": "In:Ga:Zn = 2:3:1, cooled at 10 K/ps", "note": "Over 16 of 16 sites, with a standard error of about 0.17. At 7 of the 16 the trap is shallow in r²SCAN, and a larger cell may not hold it. Hops were searched at 15 sites, which lets a form settle lower.", "r²SCAN": 0.78, "HSE06": 0.64, "DD-PBE0": 0.24, "HISS": 0.48, "HSE06, relaxed": 0.6}, {"member": "In:Ga:Zn = 1:4:1, cooled at 10 K/ps", "note": "Over 15 of 16 sites, with a standard error of about 0.08. At 3 of the 15 the trap is shallow in r²SCAN, and a larger cell may not hold it. Hops were searched at 16 sites, which lets a form settle lower.", "r²SCAN": 0.66, "HSE06": 0.48, "DD-PBE0": 0.03, "HISS": 0.26, "HSE06, relaxed": 0.44}, {"member": "In:Ga:Zn = 0:5:1, cooled at 10 K/ps", "note": "Over 15 of 16 sites, with a standard error of about 0.11. Hops were searched at 16 sites, which lets a form settle lower.", "r²SCAN": 0.48, "HSE06": 0.27, "DD-PBE0": -0.23, "HISS": 0.04, "HSE06, relaxed": 0.25}], "agreement": {"margin": 0.34, "all methods": {"on_each_member's_sign": {"agree": 2, "disagree": 0, "too_close_to_tell": 4}, "on_each_pair's_order": {"agree": 5, "disagree": 0, "too_close_to_tell": 10}}, "HSE06 against r²SCAN": {"on_each_member's_sign": {"agree": 5, "disagree": 0, "too_close_to_tell": 1}, "on_each_pair's_order": {"agree": 5, "disagree": 0, "too_close_to_tell": 10}, "mean_difference": -0.143, "mean_absolute_difference_as_percent_of_the_mean_size": 18.1, "mean_absolute_difference_in_changes_between_members_as_percent_of_their_mean_size": null}, "DD-PBE0 against r²SCAN": {"on_each_member's_sign": {"agree": 2, "disagree": 0, "too_close_to_tell": 4}, "on_each_pair's_order": {"agree": 5, "disagree": 0, "too_close_to_tell": 10}, "mean_difference": -0.525, "mean_absolute_difference_as_percent_of_the_mean_size": 66.2, "mean_absolute_difference_in_changes_between_members_as_percent_of_their_mean_size": null}, "HISS against r²SCAN": {"on_each_member's_sign": {"agree": 4, "disagree": 0, "too_close_to_tell": 2}, "on_each_pair's_order": {"agree": 5, "disagree": 0, "too_close_to_tell": 10}, "mean_difference": -0.335, "mean_absolute_difference_as_percent_of_the_mean_size": 42.2, "mean_absolute_difference_in_changes_between_members_as_percent_of_their_mean_size": null}, "HSE06, relaxed against r²SCAN": {"on_each_member's_sign": {"agree": 4, "disagree": 0, "too_close_to_tell": 1}, "on_each_pair's_order": {"agree": 4, "disagree": 0, "too_close_to_tell": 6}, "mean_difference": -0.196, "mean_absolute_difference_as_percent_of_the_mean_size": 24.9, "mean_absolute_difference_in_changes_between_members_as_percent_of_their_mean_size": null}}}, {"quantity": "the mean over sites of the energy of filling the same site's vacancy from ½F₂, from charge +2 to +1, with electrons at the conduction edge, in eV", "methods_and_checks": ["Plane-wave PAW DFT in our DFT code, in periodic amorphous cells of about 72 metal atoms that a learned potential quenched and r²SCAN relaxed. r²SCAN found the structures, and the hybrids are single points there. DD-PBE0 has 1/ε∞ of exact exchange, and HISS is a double range-separated hybrid. Each site is an O that was chosen at random, apart from its cell's others. \"HSE06, relaxed\" is no single point, but has each structure converged again in HSE06. At each charge DFT relaxed starting structures about the site. Where a first round of those gave a form of the wanted sort, with an even number of electrons, a learned potential proposed more. The lowest form of that sort was taken, which needn't be the lowest in the cell. Where hops were searched, it then settled, step by step, into any lower minimum that it reaches with its charge kept, either over less than 0.2 eV or, if that minimum is no hop away, by a way no higher than its lowest hop. The film wasn't annealed about it. At +1 it's the ion F⁻ at the chosen O's site, or within 2.5 Å of it. At −1, r²SCAN searched for a form that traps two further electrons on metals, of which one lies within 4.2 Å of that site or of the ion. Where there is none, or the level (+1/−1) lies over the conduction edge, it's a shallow donor as far as this search shows, and any such trap is at most metastable. Its starts had the ion at or beside its site, so that form and level are for an ion that has had no time to diffuse away. Parting into a neutral vacancy and a distant ion is often lower, and is estimated apart, where both were calculated. That adds the vacancy's formation energy to that of the added ion that is its cell's lowest in r²SCAN, with no interaction or barrier. Charge 0 wasn't searched, since all three traps of one electron that we tested gave it to the band in a larger cell. A formation energy has the Fermi level at the same method's conduction edge, counts F from ½F₂ and O from ½O₂ at rest, and has Kumagai and Oba's correction for a charge's images. A level (q/q′) is the Fermi level at which those charges' lowest forms tie. Unless they say otherwise, levels are counted from the same method's conduction edge in the perfect cell, with its atoms at rest, so a positive one is in the band. The valence edge is that cell's highest filled level, and a level under it means that the holes would rather be in the band. Two charges' forms may lie at different places, and what is calculated from both then includes the energy of that move. A site that has no such form, as one that traps nothing, has no value. Two sites that lead to one form count once. The methods share their sites, so they can agree on a difference that is only the sites' scatter. At 30 sites of ten such defects in three compositions, r²SCAN's search was repeated with up to twice the starts and other random shakes. Of their 55 forms, 51 kept their energy within 0.05 eV. The other four differed by 0.3 to 0.5 eV (20 to 35% of r²SCAN's mean gap), two each way, so a search can miss a lower form. The two that fell were among the five traps beside F or Cl, so the level (+1/−1) may well be too high, there by 0.15 eV. In cells four times as large, relaxed again in r²SCAN at the lower cutoff and with no new search, 55 formation energies moved by 0.13 eV, and 39 levels by 0.12 (root mean squares; both about 9% of that gap). Those of charged added O, of two holes and of two trapped electrons moved by up to 0.5. At the same structures, 16 r²SCAN levels differed in VASP by 0.04 eV, and 47 formation energies by 0.08 (root mean squares; 3 and 6% of that gap). From each method's conduction edge, 27 two-electron levels of added O, and of N, F or Cl in an O's place, lay on average 0.60 eV higher in r²SCAN than in the RPA with G₀W₀'s edge, and 0.42 higher in HSE06 (20 and 14% of G₀W₀'s gap). DD-PBE0's and HISS's differed from the RPA's by 2 and 4% of it (root mean squares). No energy or level of this defect in an amorphous film was compared with a measurement, so those and their trends with composition are unchecked. In crystals, the enthalpies of making ZnF₂ and GaF₃ from their metals' oxides and F₂, with O₂ given off, were compared with measured ones, at 298 K and with r²SCAN's harmonic modes. HSE06's were 2.5% off (0.05 eV for each F; a root mean square), within our bar of 0.2 eV, r²SCAN's and DD-PBE0's 3%, and HISS's 6%. In crystalline In₂O₃ and ZnO, r²SCAN's search found no form that traps further electrons. That agrees with measured films of In₂O₃ and (Mg,Zn)O, in which F is a shallow donor, though most of their F gives no carrier. HSE06's gap of amorphous InGaZnO₄ is 21% under measured ones, and DD-PBE0's and HISS's are 8 to 9% over."], "members": [{"member": "In:Ga:Zn = 5:0:1, cooled at 30 K/ps", "note": "Over 10 of 14 sites, with a standard error of about 0.15. Those that have it needn't be typical. Hops were searched at 14 sites, which lets a form settle lower.", "r²SCAN": -4.01, "HSE06": -3.93, "DD-PBE0": -4.22, "HISS": -4.64, "HSE06, relaxed": -3.96}, {"member": "In:Ga:Zn = 4:1:1, cooled at 10 K/ps", "note": "Over 11 of 14 sites, with a standard error of about 0.09. Those that have it needn't be typical. Hops were searched at 14 sites, which lets a form settle lower.", "r²SCAN": -4.03, "HSE06": -3.97, "DD-PBE0": -4.33, "HISS": -4.69, "HSE06, relaxed": -4.02}, {"member": "In:Ga:Zn = 3:2:1, cooled at 10 K/ps", "note": "Over 14 of 16 sites, with a standard error of about 0.08. Hops were searched at 16 sites, which lets a form settle lower.", "r²SCAN": -4.43, "HSE06": -4.43, "DD-PBE0": -4.84, "HISS": -5.19, "HSE06, relaxed": -4.45}, {"member": "In:Ga:Zn = 2:3:1, cooled at 10 K/ps", "note": "Over 13 of 16 sites, with a standard error of about 0.13. Hops were searched at 15 sites, which lets a form settle lower.", "r²SCAN": -4.57, "HSE06": -4.6, "DD-PBE0": -5.1, "HISS": -5.36, "HSE06, relaxed": -4.63}, {"member": "In:Ga:Zn = 1:4:1, cooled at 10 K/ps", "note": "Over 12 of 16 sites, with a standard error of about 0.15. Those that have it needn't be typical. Hops were searched at 16 sites, which lets a form settle lower.", "r²SCAN": -4.8, "HSE06": -4.81, "DD-PBE0": -5.37, "HISS": -5.52, "HSE06, relaxed": -4.84}, {"member": "In:Ga:Zn = 0:5:1, cooled at 10 K/ps", "note": "Over 10 of 16 sites, with a standard error of about 0.14. Those that have it needn't be typical. Hops were searched at 16 sites, which lets a form settle lower.", "r²SCAN": -5.09, "HSE06": -5.17, "DD-PBE0": -5.83, "HISS": -5.92, "HSE06, relaxed": -5.19}], "agreement": {"margin": 0.22, "all methods": {"on_each_member's_sign": {"agree": 6, "disagree": 0}, "on_each_pair's_order": {"agree": 12, "disagree": 0, "too_close_to_tell": 3}}, "HSE06 against r²SCAN": {"on_each_member's_sign": {"agree": 6, "disagree": 0}, "on_each_pair's_order": {"agree": 12, "disagree": 0, "too_close_to_tell": 3}, "mean_difference": 0.00333, "mean_absolute_difference_as_percent_of_the_mean_size": 1.0, "mean_absolute_difference_in_changes_between_members_as_percent_of_their_mean_size": 13.8}, "DD-PBE0 against r²SCAN": {"on_each_member's_sign": {"agree": 6, "disagree": 0}, "on_each_pair's_order": {"agree": 13, "disagree": 0, "too_close_to_tell": 2}, "mean_difference": -0.46, "mean_absolute_difference_as_percent_of_the_mean_size": 10.2, "mean_absolute_difference_in_changes_between_members_as_percent_of_their_mean_size": 45.6}, "HISS against r²SCAN": {"on_each_member's_sign": {"agree": 6, "disagree": 0}, "on_each_pair's_order": {"agree": 12, "disagree": 0, "too_close_to_tell": 3}, "mean_difference": -0.732, "mean_absolute_difference_as_percent_of_the_mean_size": 16.3, "mean_absolute_difference_in_changes_between_members_as_percent_of_their_mean_size": 18.2}, "HSE06, relaxed against r²SCAN": {"on_each_member's_sign": {"agree": 6, "disagree": 0}, "on_each_pair's_order": {"agree": 12, "disagree": 0, "too_close_to_tell": 3}, "mean_difference": -0.0267, "mean_absolute_difference_as_percent_of_the_mean_size": 1.0, "mean_absolute_difference_in_changes_between_members_as_percent_of_their_mean_size": 12.5}}}, {"quantity": "the mean over sites of the Fermi level at which the ion at charge +1 would take two electrons and part into a neutral vacancy and a distant ion, from the conduction edge, in eV", "methods_and_checks": ["Plane-wave PAW DFT in our DFT code, in periodic amorphous cells of about 72 metal atoms that a learned potential quenched and r²SCAN relaxed. r²SCAN found the structures, and the hybrids are single points there. DD-PBE0 has 1/ε∞ of exact exchange, and HISS is a double range-separated hybrid. Each site is an O that was chosen at random, apart from its cell's others. \"HSE06, relaxed\" is no single point, but has each structure converged again in HSE06. At each charge DFT relaxed starting structures about the site. Where a first round of those gave a form of the wanted sort, with an even number of electrons, a learned potential proposed more. The lowest form of that sort was taken, which needn't be the lowest in the cell. Where hops were searched, it then settled, step by step, into any lower minimum that it reaches with its charge kept, either over less than 0.2 eV or, if that minimum is no hop away, by a way no higher than its lowest hop. The film wasn't annealed about it. At +1 it's the ion F⁻ at the chosen O's site, or within 2.5 Å of it. At −1, r²SCAN searched for a form that traps two further electrons on metals, of which one lies within 4.2 Å of that site or of the ion. Where there is none, or the level (+1/−1) lies over the conduction edge, it's a shallow donor as far as this search shows, and any such trap is at most metastable. Its starts had the ion at or beside its site, so that form and level are for an ion that has had no time to diffuse away. Parting into a neutral vacancy and a distant ion is often lower, and is estimated apart, where both were calculated. That adds the vacancy's formation energy to that of the added ion that is its cell's lowest in r²SCAN, with no interaction or barrier. Charge 0 wasn't searched, since all three traps of one electron that we tested gave it to the band in a larger cell. A formation energy has the Fermi level at the same method's conduction edge, counts F from ½F₂ and O from ½O₂ at rest, and has Kumagai and Oba's correction for a charge's images. A level (q/q′) is the Fermi level at which those charges' lowest forms tie. Unless they say otherwise, levels are counted from the same method's conduction edge in the perfect cell, with its atoms at rest, so a positive one is in the band. The valence edge is that cell's highest filled level, and a level under it means that the holes would rather be in the band. Two charges' forms may lie at different places, and what is calculated from both then includes the energy of that move. A site that has no such form, as one that traps nothing, has no value. Two sites that lead to one form count once. The methods share their sites, so they can agree on a difference that is only the sites' scatter. At 30 sites of ten such defects in three compositions, r²SCAN's search was repeated with up to twice the starts and other random shakes. Of their 55 forms, 51 kept their energy within 0.05 eV. The other four differed by 0.3 to 0.5 eV (20 to 35% of r²SCAN's mean gap), two each way, so a search can miss a lower form. The two that fell were among the five traps beside F or Cl, so the level (+1/−1) may well be too high, there by 0.15 eV. In cells four times as large, relaxed again in r²SCAN at the lower cutoff and with no new search, 55 formation energies moved by 0.13 eV, and 39 levels by 0.12 (root mean squares; both about 9% of that gap). Those of charged added O, of two holes and of two trapped electrons moved by up to 0.5. At the same structures, 16 r²SCAN levels differed in VASP by 0.04 eV, and 47 formation energies by 0.08 (root mean squares; 3 and 6% of that gap). From each method's conduction edge, 27 two-electron levels of added O, and of N, F or Cl in an O's place, lay on average 0.60 eV higher in r²SCAN than in the RPA with G₀W₀'s edge, and 0.42 higher in HSE06 (20 and 14% of G₀W₀'s gap). DD-PBE0's and HISS's differed from the RPA's by 2 and 4% of it (root mean squares). No energy or level of this defect in an amorphous film was compared with a measurement, so those and their trends with composition are unchecked. In crystals, the enthalpies of making ZnF₂ and GaF₃ from their metals' oxides and F₂, with O₂ given off, were compared with measured ones, at 298 K and with r²SCAN's harmonic modes. HSE06's were 2.5% off (0.05 eV for each F; a root mean square), within our bar of 0.2 eV, r²SCAN's and DD-PBE0's 3%, and HISS's 6%. In crystalline In₂O₃ and ZnO, r²SCAN's search found no form that traps further electrons. That agrees with measured films of In₂O₃ and (Mg,Zn)O, in which F is a shallow donor, though most of their F gives no carrier. HSE06's gap of amorphous InGaZnO₄ is 21% under measured ones, and DD-PBE0's and HISS's are 8 to 9% over."], "members": [{"member": "In:Ga:Zn = 5:0:1, cooled at 30 K/ps", "note": "Over 9 of 14 sites, with a standard error of about 0.14. Those that have it needn't be typical. At 5 of the 9 the vacancy is shallow in r²SCAN. Hops were searched at 14 sites, which lets a form settle lower.", "r²SCAN": 1.24, "HSE06": 1.12, "DD-PBE0": 0.85, "HISS": 0.86, "HSE06, relaxed": 1.08}, {"member": "In:Ga:Zn = 4:1:1, cooled at 10 K/ps", "note": "Over 8 of 14 sites, with a standard error of about 0.05. Those that have it needn't be typical. At 3 of the 8 the vacancy is shallow in r²SCAN. Hops were searched at 14 sites, which lets a form settle lower.", "r²SCAN": 1.02, "HSE06": 0.88, "DD-PBE0": 0.56, "HISS": 0.62, "HSE06, relaxed": 0.82}, {"member": "In:Ga:Zn = 3:2:1, cooled at 10 K/ps", "note": "Over 15 of 16 sites, with a standard error of about 0.04. At 2 of the 15 the vacancy is shallow in r²SCAN. Hops were searched at 16 sites, which lets a form settle lower.", "r²SCAN": 0.87, "HSE06": 0.7, "DD-PBE0": 0.35, "HISS": 0.44, "HSE06, relaxed": 0.66}, {"member": "In:Ga:Zn = 2:3:1, cooled at 10 K/ps", "note": "Over 13 of 16 sites, with a standard error of about 0.08. At 1 of the 13 the vacancy is shallow in r²SCAN. Hops were searched at 15 sites, which lets a form settle lower.", "r²SCAN": 0.61, "HSE06": 0.44, "DD-PBE0": 0.03, "HISS": 0.16, "HSE06, relaxed": 0.4}, {"member": "In:Ga:Zn = 1:4:1, cooled at 10 K/ps", "note": "Over 13 of 16 sites, with a standard error of about 0.08. At 1 of the 13 the vacancy is shallow in r²SCAN. Hops were searched at 16 sites, which lets a form settle lower.", "r²SCAN": 0.51, "HSE06": 0.3, "DD-PBE0": -0.16, "HISS": -0.02, "HSE06, relaxed": 0.27}, {"member": "In:Ga:Zn = 0:5:1, cooled at 10 K/ps", "note": "Over 13 of 16 sites, with a standard error of about 0.08. Hops were searched at 16 sites, which lets a form settle lower.", "r²SCAN": 0.14, "HSE06": -0.09, "DD-PBE0": -0.6, "HISS": -0.4, "HSE06, relaxed": -0.11}], "agreement": {"margin": 0.2, "all methods": {"on_each_member's_sign": {"agree": 3, "disagree": 0, "too_close_to_tell": 3}, "on_each_pair's_order": {"agree": 13, "disagree": 0, "too_close_to_tell": 2}}, "HSE06 against r²SCAN": {"on_each_member's_sign": {"agree": 5, "disagree": 0, "too_close_to_tell": 1}, "on_each_pair's_order": {"agree": 13, "disagree": 0, "too_close_to_tell": 2}, "mean_difference": -0.173, "mean_absolute_difference_as_percent_of_the_mean_size": 23.7, "mean_absolute_difference_in_changes_between_members_as_percent_of_their_mean_size": 10.4}, "DD-PBE0 against r²SCAN": {"on_each_member's_sign": {"agree": 3, "disagree": 0, "too_close_to_tell": 3}, "on_each_pair's_order": {"agree": 13, "disagree": 0, "too_close_to_tell": 2}, "mean_difference": -0.56, "mean_absolute_difference_as_percent_of_the_mean_size": 76.5, "mean_absolute_difference_in_changes_between_members_as_percent_of_their_mean_size": 33.5}, "HISS against r²SCAN": {"on_each_member's_sign": {"agree": 3, "disagree": 0, "too_close_to_tell": 3}, "on_each_pair's_order": {"agree": 13, "disagree": 0, "too_close_to_tell": 2}, "mean_difference": -0.455, "mean_absolute_difference_as_percent_of_the_mean_size": 62.2, "mean_absolute_difference_in_changes_between_members_as_percent_of_their_mean_size": 16.6}, "HSE06, relaxed against r²SCAN": {"on_each_member's_sign": {"agree": 5, "disagree": 0, "too_close_to_tell": 1}, "on_each_pair's_order": {"agree": 13, "disagree": 0, "too_close_to_tell": 2}, "mean_difference": -0.212, "mean_absolute_difference_as_percent_of_the_mean_size": 28.9, "mean_absolute_difference_in_changes_between_members_as_percent_of_their_mean_size": 7.8}}}, {"quantity": "the mean over sites of the energy of filling the same site's vacancy from ½F₂, from charge 0 to +1, with electrons at the conduction edge, in eV", "methods_and_checks": ["Plane-wave PAW DFT in our DFT code, in periodic amorphous cells of about 72 metal atoms that a learned potential quenched and r²SCAN relaxed. r²SCAN found the structures, and the hybrids are single points there. DD-PBE0 has 1/ε∞ of exact exchange, and HISS is a double range-separated hybrid. Each site is an O that was chosen at random, apart from its cell's others. \"HSE06, relaxed\" is no single point, but has each structure converged again in HSE06. At each charge DFT relaxed starting structures about the site. Where a first round of those gave a form of the wanted sort, with an even number of electrons, a learned potential proposed more. The lowest form of that sort was taken, which needn't be the lowest in the cell. Where hops were searched, it then settled, step by step, into any lower minimum that it reaches with its charge kept, either over less than 0.2 eV or, if that minimum is no hop away, by a way no higher than its lowest hop. The film wasn't annealed about it. At +1 it's the ion F⁻ at the chosen O's site, or within 2.5 Å of it. At −1, r²SCAN searched for a form that traps two further electrons on metals, of which one lies within 4.2 Å of that site or of the ion. Where there is none, or the level (+1/−1) lies over the conduction edge, it's a shallow donor as far as this search shows, and any such trap is at most metastable. Its starts had the ion at or beside its site, so that form and level are for an ion that has had no time to diffuse away. Parting into a neutral vacancy and a distant ion is often lower, and is estimated apart, where both were calculated. That adds the vacancy's formation energy to that of the added ion that is its cell's lowest in r²SCAN, with no interaction or barrier. Charge 0 wasn't searched, since all three traps of one electron that we tested gave it to the band in a larger cell. A formation energy has the Fermi level at the same method's conduction edge, counts F from ½F₂ and O from ½O₂ at rest, and has Kumagai and Oba's correction for a charge's images. A level (q/q′) is the Fermi level at which those charges' lowest forms tie. Unless they say otherwise, levels are counted from the same method's conduction edge in the perfect cell, with its atoms at rest, so a positive one is in the band. The valence edge is that cell's highest filled level, and a level under it means that the holes would rather be in the band. Two charges' forms may lie at different places, and what is calculated from both then includes the energy of that move. A site that has no such form, as one that traps nothing, has no value. Two sites that lead to one form count once. The methods share their sites, so they can agree on a difference that is only the sites' scatter. At 30 sites of ten such defects in three compositions, r²SCAN's search was repeated with up to twice the starts and other random shakes. Of their 55 forms, 51 kept their energy within 0.05 eV. The other four differed by 0.3 to 0.5 eV (20 to 35% of r²SCAN's mean gap), two each way, so a search can miss a lower form. The two that fell were among the five traps beside F or Cl, so the level (+1/−1) may well be too high, there by 0.15 eV. In cells four times as large, relaxed again in r²SCAN at the lower cutoff and with no new search, 55 formation energies moved by 0.13 eV, and 39 levels by 0.12 (root mean squares; both about 9% of that gap). Those of charged added O, of two holes and of two trapped electrons moved by up to 0.5. At the same structures, 16 r²SCAN levels differed in VASP by 0.04 eV, and 47 formation energies by 0.08 (root mean squares; 3 and 6% of that gap). From each method's conduction edge, 27 two-electron levels of added O, and of N, F or Cl in an O's place, lay on average 0.60 eV higher in r²SCAN than in the RPA with G₀W₀'s edge, and 0.42 higher in HSE06 (20 and 14% of G₀W₀'s gap). DD-PBE0's and HISS's differed from the RPA's by 2 and 4% of it (root mean squares). No energy or level of this defect in an amorphous film was compared with a measurement, so those and their trends with composition are unchecked. In crystals, the enthalpies of making ZnF₂ and GaF₃ from their metals' oxides and F₂, with O₂ given off, were compared with measured ones, at 298 K and with r²SCAN's harmonic modes. HSE06's were 2.5% off (0.05 eV for each F; a root mean square), within our bar of 0.2 eV, r²SCAN's and DD-PBE0's 3%, and HISS's 6%. In crystalline In₂O₃ and ZnO, r²SCAN's search found no form that traps further electrons. That agrees with measured films of In₂O₃ and (Mg,Zn)O, in which F is a shallow donor, though most of their F gives no carrier. HSE06's gap of amorphous InGaZnO₄ is 21% under measured ones, and DD-PBE0's and HISS's are 8 to 9% over."], "members": [{"member": "In:Ga:Zn = 5:0:1, cooled at 30 K/ps", "note": "Over 9 of 14 sites, with a standard error of about 0.25. Those that have it needn't be typical. Hops were searched at 14 sites, which lets a form settle lower.", "r²SCAN": -5.42, "HSE06": -5.08, "DD-PBE0": -4.81, "HISS": -5.26, "HSE06, relaxed": -5.03}, {"member": "In:Ga:Zn = 4:1:1, cooled at 10 K/ps", "note": "Over 8 of 14 sites, with a standard error of about 0.06. Those that have it needn't be typical. Hops were searched at 14 sites, which lets a form settle lower.", "r²SCAN": -5.14, "HSE06": -4.75, "DD-PBE0": -4.47, "HISS": -4.9, "HSE06, relaxed": -4.67}, {"member": "In:Ga:Zn = 3:2:1, cooled at 10 K/ps", "note": "Over 15 of 16 sites, with a standard error of about 0.09. Hops were searched at 16 sites, which lets a form settle lower.", "r²SCAN": -4.94, "HSE06": -4.57, "DD-PBE0": -4.27, "HISS": -4.72, "HSE06, relaxed": -4.52}, {"member": "In:Ga:Zn = 2:3:1, cooled at 10 K/ps", "note": "Over 13 of 16 sites, with a standard error of about 0.13. Hops were searched at 15 sites, which lets a form settle lower.", "r²SCAN": -4.65, "HSE06": -4.24, "DD-PBE0": -3.9, "HISS": -4.3, "HSE06, relaxed": -4.19}, {"member": "In:Ga:Zn = 1:4:1, cooled at 10 K/ps", "note": "Over 12 of 16 sites, with a standard error of about 0.15. Those that have it needn't be typical. Hops were searched at 16 sites, which lets a form settle lower.", "r²SCAN": -4.67, "HSE06": -4.26, "DD-PBE0": -3.9, "HISS": -4.32, "HSE06, relaxed": -4.22}, {"member": "In:Ga:Zn = 0:5:1, cooled at 10 K/ps", "note": "Over 10 of 16 sites, with a standard error of about 0.18. Those that have it needn't be typical. Hops were searched at 16 sites, which lets a form settle lower.", "r²SCAN": -4.1, "HSE06": -3.64, "DD-PBE0": -3.22, "HISS": -3.61, "HSE06, relaxed": -3.61}], "agreement": {"margin": 0.35, "all methods": {"on_each_member's_sign": {"agree": 6, "disagree": 0}, "on_each_pair's_order": {"agree": 10, "disagree": 0, "too_close_to_tell": 5}}, "HSE06 against r²SCAN": {"on_each_member's_sign": {"agree": 6, "disagree": 0}, "on_each_pair's_order": {"agree": 10, "disagree": 0, "too_close_to_tell": 5}, "mean_difference": 0.397, "mean_absolute_difference_as_percent_of_the_mean_size": 8.2, "mean_absolute_difference_in_changes_between_members_as_percent_of_their_mean_size": 8.9}, "DD-PBE0 against r²SCAN": {"on_each_member's_sign": {"agree": 6, "disagree": 0}, "on_each_pair's_order": {"agree": 10, "disagree": 0, "too_close_to_tell": 5}, "mean_difference": 0.725, "mean_absolute_difference_as_percent_of_the_mean_size": 15.0, "mean_absolute_difference_in_changes_between_members_as_percent_of_their_mean_size": 20.7}, "HISS against r²SCAN": {"on_each_member's_sign": {"agree": 6, "disagree": 0}, "on_each_pair's_order": {"agree": 10, "disagree": 0, "too_close_to_tell": 5}, "mean_difference": 0.302, "mean_absolute_difference_as_percent_of_the_mean_size": 6.3, "mean_absolute_difference_in_changes_between_members_as_percent_of_their_mean_size": 25.8}, "HSE06, relaxed against r²SCAN": {"on_each_member's_sign": {"agree": 6, "disagree": 0}, "on_each_pair's_order": {"agree": 10, "disagree": 0, "too_close_to_tell": 5}, "mean_difference": 0.447, "mean_absolute_difference_as_percent_of_the_mean_size": 9.3, "mean_absolute_difference_in_changes_between_members_as_percent_of_their_mean_size": 7.9}}}]}